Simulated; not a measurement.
{"formula": "MnCu2Al3", "space_group": "P4/mmm", "property": "plasma frequency and Fermi velocity", "method": {"name": "r²SCAN", "program": "The DFT code and BoltzTraP2 26.3.1", "known_error": "In our tests on 28 metals, its plasma frequencies missed the measured ones by 13% in the median and were mostly too high, most of all in the magnets Fe and FeSn, at 1.7 and 2.6 times the measured."}, "notes": ["BoltzTraP2 interpolated the bands from 612 irreducible k-points. The sums over the Fermi surface are at 300 K, without spin–orbit coupling. The plasma frequency is Drude's, unscreened. All electrons are taken to have one mean free path λ, which isn't calculated. Correlations that make electrons heavier are left out.", "These are the figures of the magnetic order that is given, and can change much with that order.", "The remaining notes are on the crystal's structure and ground state.", "r²SCAN can give a metal moments that are too large, or that the real one lacks, and can choose the wrong order."], "caution": "The crystal's structure or ground state is in some doubt; see the notes after the results.", "structure": {"cell": {"a": 2.85, "c": 9.713}, "sites": [["Mn", "1a", 0, 0, 0], ["Cu", "2g", 0, 0, 0.3395], ["Al", "1d", 0.5, 0.5, 0.5], ["Al", "2h", 0.5, 0.5, 0.1736]], "relaxed_in": "r²SCAN", "starting_structure": "a calculated one from the Alexandria database"}, "values": {"plasma_frequency_eV": 5.53, "rms_fermi_velocity_1e5_m_per_s": 7.92, "resistivity_times_mean_free_path_1e-16_ohm_m2": 13.7, "lowest_plasma_frequency_eV": 5.25, "highest_plasma_frequency_eV": 5.66, "resistivity_times_mean_free_path_along_best_axis_1e-16_ohm_m2": 12.8, "resistivity_times_mean_free_path_along_worst_axis_1e-16_ohm_m2": 16.0, "spin_polarisation_of_current_percent": 22}, "ground_state": {"method": "r²SCAN", "program": "dft", "energy_above_hull_meV_per_atom": 18, "magnetic_order": "ferromagnetic", "kind_of_order_is_decided_in_this_method": false}, "notes_on_the_results": {"notes": ["The plasma frequency is 5.66 eV in the ab plane and 5.25 along c, with a root mean square of 5.53.", "The resistivity times λ is 12.8 × 10⁻¹⁶ Ω m² in the ab plane and 16.0 along c, with a harmonic mean of 13.7.", "The mean plasma frequency is 4.32 eV for the majority spin and 3.45 eV for the minority spin, which add in squares. In these sums the two spins have 0.10 and 0.15 states per eV and atom, with root-mean-square velocities of 9.91 and 6.34 × 10⁵ m/s. With one relaxation time, the current's spin polarisation is 22%, in favour of the majority spin.", "The remaining notes are on the crystal's structure and ground state.", "The magnetic order is undecided, since the lowest states are too close to rank with confidence."]}, "run_times": {"this_property": ["r²SCAN single point with band energies (6 atoms, 1,152 k-points, bands at 110 k-points, spin-polarised): 23 s on 4 vCPUs (AMD EPYC).", "r²SCAN single point with band energies, 4 runs (6 atoms, 1,152 k-points, spin-polarised): from 9 s to 14 s (both of those: bands at 320 k-points) on 16 vCPUs (AMD EPYC), summing to 49 s.", "BoltzTraP2, band interpolation and Boltzmann transport, 3 runs (6 atoms, 10 bands): from 18 s (243 irreducible k-points) to 23 s (612 irreducible k-points) on 4 vCPUs (AMD EPYC), summing to 62 s.", "Together these used 19 vCPU-minutes."]}}